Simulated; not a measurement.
{"material": "amorphous Hf₀.₅Ti₀.₅O₁.₂₂N₀.₅₂ on Si", "family": "amorphous insulators on silicon, germanium and other cubic channels", "design": {"channel": "Si", "host": "Hf", "guest": "Ti", "share": 0.5, "nitrogen": 0.3}, "what": "one periodic stack of amorphous Hf₀.₅Ti₀.₅O₁.₂₂N₀.₅₂ and Si(001), with two interfaces", "formula": "Hf21Ti21N26O61Si88", "method": "A stack is periodic, with two abrupt interfaces on Si(001), and has no native oxide, interlayer, hydrogen or fixed charge. The insulator has just enough extra anions to take the electrons of the faces' cut bonds. The insulator was melted and quenched between the faces by the learned potential PET-MAD, with every mass set to 25 u, under restraints that keep the channel whole, its back bonds free of anions, the anions apart and the film unpolarised. Then r²SCAN relaxed it for up to about eight steps at one k-point, with the channel's inner planes held, and lined up the two sides by the potentials at their atoms. The insulator's edges are medians over 6 cells of the glass alone, which PET-MAD quenched and r²SCAN relaxed. They are from PBE0 with 1/ε∞ of exact exchange, in one snapshot of PET-MAD's zero-point and 300 K vibrations. The channel's edges are HSE06's at r²SCAN's lattice, with the valence edge raised as spin–orbit coupling raises r²SCAN's. The code is our DFT code, but for the channel's lattice and spin–orbit shift and the glass's ε∞, which are VASP's.", "check_against_measurements": {"summary": "This method failed its check, against internal photoemission from one group on 12 channels and photoemission from seven groups on silicon. Between channels, a change in the insulator's conduction edge over the channel's valence edge was 0.68 eV off (root mean square), where 0.5 was allowed and predicting no change gives 0.70. A change of insulator was 0.69 eV off for electrons, against 0.64, and 0.87 for holes, against 0.92. Without silica, both were about twice as far off as predicting no change. Against internal photoemission, the conduction edges of insulators other than silica lay 0.5 eV too low on silicon, on average, and 0.5 eV too high on germanium. Barriers for holes were 0.7 eV too high on average, and Al₂O₃'s and HfO₂'s on silicon 0.9 to 2.3 eV too high. Nine of the alloy channels weren't compared, SiGe among them. The channel's gap, which the barrier for electrons subtracts, is unchecked, as are the density, the permittivity and the bonds.", "properties": {}}, "caveats": ["The potential feels no long-range field, and it sets where the ions near the interface end up, and so the interface's dipole. Melting eight pairs again in r²SCAN moved their mean barriers by up to 0.7 eV, and the standard errors leave that out.", "A stack has a gap if r²SCAN gives it over 0.3 eV at its one k-point. The others are averaged in, and the mean is unsound if they are the majority.", "By our own rule, a cell is partly crystallised if its cations' strongest Bragg peak is over half a perfect crystal's. Glassy ones have 0.15 to 0.4 of it, and some lie between.", "The hybrid's gaps of these glasses can miss those of real films by about 2 eV either way. Silica's is 9.9 eV against a measured 8.9 (Afanas'ev and Stesmans, 2000)."], "against_photoemission": "This very pair wasn't compared. In the check's Al₂Hf₂O₇ on Si, the insulator's conduction edge over the channel's valence edge is 0.76 eV below one group's measured value, and the barrier for holes is 1.77 eV above one group's measured value. In the check's HfO₂ on Si, the insulator's conduction edge over the channel's valence edge is 0.65 eV below the median of 3 series of measurements (whose values span 0.1 eV), and the barrier for holes is 1.12 eV above the median of 6 series of measurements (whose values span 0.6 eV). In the check's Hf₀.₇Si₀.₃O₂ on Si, the insulator's conduction edge over the channel's valence edge is 0.37 eV below the median of 2 series of measurements (whose values span 0.5 eV), and the barrier for holes is 1.20 eV above the median of 2 series of measurements (whose values span 0.6 eV). In the check's Hf₀.₉Si₀.₁O₂ on Si, the insulator's conduction edge over the channel's valence edge is 0.25 eV below one group's measured value, and the barrier for holes is 0.63 eV above one group's measured value. In the check's TiO₂ on Si, the barrier for holes is 1.13 eV above one group's measured value. Nitrogen moves the valence edge, and this design may miss by another amount.", "this_stack": {"electron_barrier_ev": null, "hole_barrier_ev": null, "r2scan_gap_at_one_k_point_ev": 0.112}, "mean_of_all_stacks": {"electron_barrier_ev": null, "hole_barrier_ev": null, "percent_with_a_gap": 40.0}, "partly_crystallised": false, "strongest_bragg_peak_of_the_cations": 0.228, "mean_atom_of_the_channel_faces": {"bonds_to_insulator_anions": 2.0, "bonds_to_insulator_cations": 0.125, "bonds_along_the_face": 0.0, "share_with_under_four_bonds": 0.0}, "largest_force_left_ev_angstrom": 0.054, "quench_ps": 13.8, "structure_from_learned_potential": {"lattice_angstrom": [[10.88, 0.0, 0.0], [0.0, 10.88, 0.0], [0.0, 0.0, 30.009]], "sites_fractional": [["Si", 0.02, 0.0359, 0.4499], ["Si", 0.2299, 0.2417, 0.4531], ["Si", 0.9864, 0.4686, 0.4565], ["Si", 0.2548, 0.781, 0.4598], ["Si", 0.4717, 0.9839, 0.4591], ["Si", 0.7745, 0.2667, 0.4502], ["Si", 0.5223, 0.5252, 0.454], ["Si", 0.7338, 0.7233, 0.4536], ["Si", 0.1248, 0.3768, 0.4059], ["Si", 0.3774, 0.13, 0.4111], ["Si", 0.1206, 0.8787, 0.4094], ["Si", 0.3677, 0.6306, 0.4134], ["Si", 0.6257, 0.3784, 0.4091], ["Si", 0.8777, 0.1315, 0.4027], ["Si", 0.6241, 0.8775, 0.4131], ["Si", 0.878, 0.6172, 0.4101], ["Si", 0.0037, 0.2539, 0.3597], ["Si", 0.2513, 0.0025, 0.3641], ["Si", 0.9987, 0.7487, 0.3645], ["Si", 0.2525, 0.505, 0.364], ["Si", 0.5016, 0.2512, 0.3641], ["Si", 0.7472, 0.9979, 0.3638], ["Si", 0.4979, 0.7524, 0.3656], ["Si", 0.7519, 0.4991, 0.3627], ["Si", 0.125, 0.125, 0.3172], ["Si", 0.375, 0.375, 0.3172], ["Si", 0.125, 0.625, 0.3172], ["Si", 0.375, 0.875, 0.3172], ["Si", 0.625, 0.125, 0.3172], ["Si", 0.875, 0.375, 0.3172], ["Si", 0.625, 0.625, 0.3172], ["Si", 0.875, 0.875, 0.3172], ["Si", 0.0, 0.0, 0.2719], ["Si", 0.25, 0.25, 0.2719], ["Si", 0.0, 0.5, 0.2719], ["Si", 0.25, 0.75, 0.2719], ["Si", 0.5, 0.0, 0.2719], ["Si", 0.75, 0.25, 0.2719], ["Si", 0.5, 0.5, 0.2719], ["Si", 0.75, 0.75, 0.2719], ["Si", 0.125, 0.375, 0.2266], ["Si", 0.375, 0.125, 0.2266], ["Si", 0.125, 0.875, 0.2266], ["Si", 0.375, 0.625, 0.2266], ["Si", 0.625, 0.375, 0.2266], ["Si", 0.875, 0.125, 0.2266], ["Si", 0.625, 0.875, 0.2266], ["Si", 0.875, 0.625, 0.2266], ["Si", 0.0, 0.25, 0.1813], ["Si", 0.25, 0.0, 0.1813], ["Si", 0.0, 0.75, 0.1813], ["Si", 0.25, 0.5, 0.1813], ["Si", 0.5, 0.25, 0.1813], ["Si", 0.75, 0.0, 0.1813], ["Si", 0.5, 0.75, 0.1813], ["Si", 0.75, 0.5, 0.1813], ["Si", 0.125, 0.125, 0.136], ["Si", 0.375, 0.375, 0.136], ["Si", 0.125, 0.625, 0.136], ["Si", 0.375, 0.875, 0.136], ["Si", 0.625, 0.125, 0.136], ["Si", 0.875, 0.375, 0.136], ["Si", 0.625, 0.625, 0.136], ["Si", 0.875, 0.875, 0.136], ["Si", 0.9991, 0.0045, 0.0882], ["Si", 0.2424, 0.2518, 0.0914], ["Si", 0.0031, 0.5019, 0.0924], ["Si", 0.2435, 0.7536, 0.0868], ["Si", 0.4969, 0.0039, 0.0909], ["Si", 0.753, 0.2437, 0.0889], ["Si", 0.4956, 0.5092, 0.09], ["Si", 0.7443, 0.7563, 0.0894], ["Si", 0.1236, 0.38, 0.0452], ["Si", 0.3618, 0.1223, 0.0475], ["Si", 0.1145, 0.8802, 0.0395], ["Si", 0.3722, 0.6321, 0.0395], ["Si", 0.6249, 0.3786, 0.0495], ["Si", 0.8776, 0.1214, 0.0379], ["Si", 0.6236, 0.8919, 0.0425], ["Si", 0.8851, 0.6338, 0.0497], ["Si", 0.9809, 0.2825, 0.9973], ["Si", 0.2574, 0.9925, 0.9939], ["Si", 0.97, 0.7674, 0.9943], ["Si", 0.2728, 0.4731, 0.9976], ["Si", 0.4767, 0.2678, 0.0101], ["Si", 0.7705, 0.976, 0.9887], ["Si", 0.4791, 0.7875, 0.9977], ["Si", 0.7742, 0.4905, 0.0104], ["N", 0.7948, 0.7603, 0.7538], ["O", 0.7634, 0.217, 0.7496], ["O", 0.9295, 0.5625, 0.7983], ["Ti", 0.6637, 0.456, 0.6958], ["Ti", 0.1672, 0.4026, 0.5418], ["Hf", 0.158, 0.2263, 0.7971], ["Hf", 0.4065, 0.6789, 0.7125], ["O", 0.474, 0.4705, 0.5017], ["N", 0.5605, 0.2909, 0.793], ["O", 0.7363, 0.1798, 0.4918], ["Ti", 0.1037, 0.136, 0.9109], ["Hf", 0.6078, 0.1646, 0.9121], ["N", 0.4573, 0.0627, 0.7031], ["Hf", 0.8731, 0.6598, 0.7057], ["N", 0.0413, 0.2958, 0.6715], ["O", 0.6183, 0.7343, 0.806], ["O", 0.9684, 0.5035, 0.905], ["Ti", 0.1325, 0.8362, 0.5622], ["Hf", 0.1468, 0.4409, 0.7015], ["N", 0.4671, 0.6776, 0.5689], ["N", 0.143, 0.2481, 0.8635], ["O", 0.6807, 0.9999, 0.7393], ["N", 0.0562, 0.6042, 0.7152], ["N", 0.3197, 0.5962, 0.7714], ["N", 0.7643, 0.3517, 0.6447], ["Ti", 0.6409, 0.826, 0.7518], ["O", 0.4487, 0.0583, 0.8819], ["O", 0.1138, 0.7787, 0.7844], ["O", 0.991, 0.1825, 0.7633], ["O", 0.3822, 0.3718, 0.991], ["O", 0.2649, 0.8279, 0.7058], ["O", 0.0811, 0.2772, 0.5752], ["Hf", 0.4294, 0.4358, 0.7668], ["O", 0.1793, 0.9995, 0.5659], ["Hf", 0.1228, 0.5948, 0.7897], ["Hf", 0.3744, 0.217, 0.6797], ["N", 0.0492, 0.2636, 0.9466], ["O", 0.8261, 0.7782, 0.492], ["O", 0.1322, 0.1302, 0.462], ["O", 0.4684, 0.0686, 0.787], ["N", 0.7361, 0.5664, 0.963], ["N", 0.7209, 0.9606, 0.5495], ["Hf", 0.8425, 0.0991, 0.5385], ["Ti", 0.845, 0.0674, 0.7559], ["O", 0.4622, 0.6299, 0.6497], ["Hf", 0.8059, 0.6886, 0.8249], ["N", 0.8345, 0.8337, 0.9735], ["O", 0.9834, 0.7888, 0.6719], ["O", 0.6263, 0.4452, 0.5796], ["Ti", 0.4493, 0.1943, 0.8294], ["Ti", 0.9314, 0.3166, 0.6168], ["Hf", 0.3469, 0.9196, 0.9038], ["O", 0.4108, 0.7759, 0.8634], ["N", 0.7461, 0.8838, 0.6407], ["O", 0.0616, 0.4911, 0.5029], ["O", 0.1579, 0.5624, 0.8568], ["O", 0.9151, 0.0387, 0.7016], ["N", 0.1014, 0.3974, 0.7678], ["N", 0.7337, 0.0386, 0.938], ["O", 0.1956, 0.75, 0.6126], ["Ti", 0.6725, 0.2881, 0.5992], ["Ti", 0.0627, 0.1459, 0.6997], ["O", 0.8979, 0.9778, 0.8053], ["O", 0.9418, 0.4792, 0.6052], ["Ti", 0.8071, 0.4686, 0.9183], ["N", 0.2255, 0.0394, 0.9409], ["O", 0.562, 0.8044, 0.695], ["O", 0.9571, 0.0162, 0.4985], ["Ti", 0.5684, 0.5766, 0.5382], ["O", 0.9393, 0.1049, 0.6014], ["Hf", 0.9195, 0.9392, 0.6374], ["Ti", 0.5648, 0.0114, 0.5645], ["Ti", 0.8121, 0.8081, 0.551], ["Hf", 0.3381, 0.9763, 0.748], ["O", 0.8675, 0.3839, 0.9867], ["O", 0.2882, 0.1893, 0.6233], ["O", 0.8149, 0.2739, 0.5669], ["N", 0.7274, 0.6007, 0.6602], ["O", 0.2286, 0.1443, 0.7229], ["O", 0.4992, 0.295, 0.8761], ["Ti", 0.146, 0.7304, 0.6784], ["Ti", 0.5886, 0.1721, 0.7479], ["O", 0.9959, 0.0262, 0.8825], ["Ti", 0.0854, 0.6989, 0.8943], ["O", 0.1849, 0.8465, 0.877], ["O", 0.7434, 0.8258, 0.8722], ["O", 0.4368, 0.8181, 0.7662], ["N", 0.2625, 0.4881, 0.5803], ["Hf", 0.714, 0.728, 0.9302], ["N", 0.626, 0.6293, 0.4768], ["N", 0.7222, 0.6664, 0.5722], ["O", 0.8077, 0.4777, 0.7283], ["O", 0.1067, 0.0358, 0.6545], ["O", 0.5005, 0.5227, 0.8254], ["O", 0.8777, 0.3673, 0.468], ["O", 0.3698, 0.8845, 0.9751], ["O", 0.5452, 0.7611, 0.9495], ["Hf", 0.5989, 0.7336, 0.6231], ["O", 0.6916, 0.1091, 0.8523], ["O", 0.255, 0.5939, 0.6733], ["O", 0.2542, 0.3089, 0.5007], ["N", 0.9673, 0.8432, 0.5773], ["O", 0.4946, 0.0357, 0.5095], ["O", 0.1859, 0.7685, 0.5085], ["O", 0.5107, 0.9044, 0.6114], ["Hf", 0.1204, 0.4101, 0.9019], ["O", 0.3204, 0.3743, 0.7108], ["Ti", 0.4502, 0.6905, 0.8157], ["Hf", 0.811, 0.9952, 0.8766], ["Hf", 0.0725, 0.9088, 0.8259], ["O", 0.3682, 0.8772, 0.4665], ["O", 0.2238, 0.4926, 0.9471], ["Hf", 0.9001, 0.3746, 0.7724], ["Ti", 0.3293, 0.6235, 0.6049], ["O", 0.5346, 0.1885, 0.9705], ["O", 0.7101, 0.3291, 0.9076], ["O", 0.5498, 0.2912, 0.7014], ["O", 0.2022, 0.028, 0.798], ["O", 0.8046, 0.3585, 0.8249], ["N", 0.7319, 0.5719, 0.8742], ["O", 0.9634, 0.7627, 0.8557], ["Hf", 0.6019, 0.9914, 0.6616], ["Hf", 0.6369, 0.4025, 0.8476], ["N", 0.0522, 0.717, 0.9503], ["Ti", 0.7743, 0.525, 0.6066], ["Ti", 0.1433, 0.1265, 0.6016], ["N", 0.544, 0.5397, 0.7277], ["N", 0.5949, 0.132, 0.6109], ["O", 0.3299, 0.2871, 0.8007]]}, "structure_after_r2scan": {"lattice_angstrom": [[10.88, 0.0, 0.0], [0.0, 10.88, 0.0], [0.0, 0.0, 30.009]], "sites_fractional": [["Si", 0.0219, 0.0322, 0.4491], ["Si", 0.2304, 0.2366, 0.4517], ["Si", 0.987, 0.4634, 0.456], ["Si", 0.2583, 0.7771, 0.4582], ["Si", 0.4733, 0.9787, 0.4575], ["Si", 0.7761, 0.2622, 0.4505], ["Si", 0.5243, 0.5219, 0.4524], ["Si", 0.7362, 0.7186, 0.451], ["Si", 0.1258, 0.374, 0.4057], ["Si", 0.3784, 0.1259, 0.4108], ["Si", 0.1218, 0.8755, 0.4092], ["Si", 0.3689, 0.6275, 0.4129], ["Si", 0.6266, 0.3731, 0.4093], ["Si", 0.8782, 0.1281, 0.403], ["Si", 0.626, 0.875, 0.4126], ["Si", 0.8806, 0.6124, 0.4092], ["Si", 0.0026, 0.2524, 0.3597], ["Si", 0.2507, 0.001, 0.3637], ["Si", 0.9987, 0.7471, 0.3639], ["Si", 0.2518, 0.5036, 0.3635], ["Si", 0.5008, 0.2494, 0.3637], ["Si", 0.7469, 0.9973, 0.3633], ["Si", 0.4981, 0.7512, 0.365], ["Si", 0.7513, 0.4962, 0.3625], ["Si", 0.125, 0.125, 0.3172], ["Si", 0.375, 0.375, 0.3172], ["Si", 0.125, 0.625, 0.3172], ["Si", 0.375, 0.875, 0.3172], ["Si", 0.625, 0.125, 0.3172], ["Si", 0.875, 0.375, 0.3172], ["Si", 0.625, 0.625, 0.3172], ["Si", 0.875, 0.875, 0.3172], ["Si", 0.0, 0.0, 0.2719], ["Si", 0.25, 0.25, 0.2719], ["Si", 0.0, 0.5, 0.2719], ["Si", 0.25, 0.75, 0.2719], ["Si", 0.5, 0.0, 0.2719], ["Si", 0.75, 0.25, 0.2719], ["Si", 0.5, 0.5, 0.2719], ["Si", 0.75, 0.75, 0.2719], ["Si", 0.125, 0.375, 0.2266], ["Si", 0.375, 0.125, 0.2266], ["Si", 0.125, 0.875, 0.2266], ["Si", 0.375, 0.625, 0.2266], ["Si", 0.625, 0.375, 0.2266], ["Si", 0.875, 0.125, 0.2266], ["Si", 0.625, 0.875, 0.2266], ["Si", 0.875, 0.625, 0.2266], ["Si", 0.0, 0.25, 0.1813], ["Si", 0.25, 0.0, 0.1813], ["Si", 0.0, 0.75, 0.1813], ["Si", 0.25, 0.5, 0.1813], ["Si", 0.5, 0.25, 0.1813], ["Si", 0.75, 0.0, 0.1813], ["Si", 0.5, 0.75, 0.1813], ["Si", 0.75, 0.5, 0.1813], ["Si", 0.125, 0.125, 0.136], ["Si", 0.375, 0.375, 0.136], ["Si", 0.125, 0.625, 0.136], ["Si", 0.375, 0.875, 0.136], ["Si", 0.625, 0.125, 0.136], ["Si", 0.875, 0.375, 0.136], ["Si", 0.625, 0.625, 0.136], ["Si", 0.875, 0.875, 0.136], ["Si", 0.0007, 0.0028, 0.0886], ["Si", 0.244, 0.2496, 0.0914], ["Si", 0.005, 0.4993, 0.0925], ["Si", 0.2455, 0.7515, 0.0871], ["Si", 0.4984, 0.0015, 0.091], ["Si", 0.7541, 0.2426, 0.0891], ["Si", 0.4976, 0.5062, 0.0902], ["Si", 0.7462, 0.7539, 0.0899], ["Si", 0.1248, 0.3767, 0.045], ["Si", 0.3633, 0.1192, 0.0476], ["Si", 0.1155, 0.877, 0.04], ["Si", 0.3732, 0.627, 0.0398], ["Si", 0.6257, 0.3759, 0.0492], ["Si", 0.8776, 0.1176, 0.0379], ["Si", 0.6254, 0.8877, 0.0426], ["Si", 0.8844, 0.6287, 0.05], ["Si", 0.9827, 0.2773, 0.9976], ["Si", 0.2603, 0.9878, 0.9947], ["Si", 0.9706, 0.7611, 0.996], ["Si", 0.2752, 0.4676, 0.998], ["Si", 0.4784, 0.2642, 0.0105], ["Si", 0.7719, 0.9688, 0.9892], ["Si", 0.4814, 0.7813, 0.999], ["Si", 0.7759, 0.4852, 0.01], ["N", 0.803, 0.7455, 0.7524], ["O", 0.7704, 0.2038, 0.7488], ["O", 0.9359, 0.5484, 0.7978], ["Ti", 0.6705, 0.4409, 0.6947], ["Ti", 0.1695, 0.3933, 0.5399], ["Hf", 0.1637, 0.2106, 0.7982], ["Hf", 0.4137, 0.6628, 0.7113], ["O", 0.4795, 0.4664, 0.5008], ["N", 0.5679, 0.2761, 0.7919], ["O", 0.7415, 0.175, 0.493], ["Ti", 0.1052, 0.1249, 0.9113], ["Hf", 0.61, 0.1549, 0.9134], ["N", 0.4593, 0.0418, 0.7018], ["Hf", 0.8802, 0.6463, 0.704], ["N", 0.0476, 0.281, 0.6718], ["O", 0.6258, 0.7209, 0.8046], ["O", 0.9776, 0.5003, 0.906], ["Ti", 0.1388, 0.8243, 0.5608], ["Hf", 0.1534, 0.4265, 0.7015], ["N", 0.4744, 0.6696, 0.5682], ["N", 0.1478, 0.2359, 0.8642], ["O", 0.6886, 0.987, 0.7397], ["N", 0.0628, 0.5902, 0.7143], ["N", 0.3266, 0.5822, 0.7713], ["N", 0.7691, 0.3359, 0.6436], ["Ti", 0.6492, 0.8118, 0.7504], ["O", 0.4535, 0.0438, 0.8831], ["O", 0.1204, 0.7645, 0.786], ["O", 0.9977, 0.1688, 0.763], ["O", 0.3839, 0.366, 0.9896], ["O", 0.2691, 0.811, 0.7054], ["O", 0.0869, 0.2678, 0.5754], ["Hf", 0.4313, 0.4214, 0.7683], ["O", 0.1852, 0.987, 0.5651], ["Hf", 0.1297, 0.5805, 0.791], ["Hf", 0.3751, 0.1984, 0.6804], ["N", 0.0506, 0.2553, 0.9464], ["O", 0.834, 0.7684, 0.4889], ["O", 0.1298, 0.1294, 0.463], ["O", 0.4752, 0.0513, 0.7863], ["N", 0.741, 0.5611, 0.9618], ["N", 0.7263, 0.9432, 0.5483], ["Hf", 0.8456, 0.0864, 0.5379], ["Ti", 0.8528, 0.0528, 0.7559], ["O", 0.47, 0.6184, 0.6484], ["Hf", 0.8127, 0.6769, 0.825], ["N", 0.8348, 0.8253, 0.9745], ["O", 0.9898, 0.7722, 0.6696], ["O", 0.6366, 0.4365, 0.5772], ["Ti", 0.46, 0.1758, 0.8288], ["Ti", 0.939, 0.3054, 0.6168], ["Hf", 0.3525, 0.9051, 0.9055], ["O", 0.4165, 0.7635, 0.8624], ["N", 0.7508, 0.8723, 0.644], ["O", 0.0611, 0.4841, 0.5033], ["O", 0.1658, 0.5461, 0.8565], ["O", 0.9234, 0.0214, 0.7019], ["N", 0.1091, 0.3829, 0.7674], ["N", 0.737, 0.0271, 0.9373], ["O", 0.2032, 0.738, 0.6111], ["Ti", 0.6806, 0.2776, 0.5965], ["Ti", 0.0687, 0.13, 0.6995], ["O", 0.9023, 0.9622, 0.8054], ["O", 0.9478, 0.4692, 0.6063], ["Ti", 0.8128, 0.4616, 0.9179], ["N", 0.2304, 0.03, 0.9405], ["O", 0.5682, 0.7867, 0.6951], ["O", 0.9601, 0.0064, 0.498], ["Ti", 0.5753, 0.5698, 0.536], ["O", 0.9449, 0.0896, 0.6002], ["Hf", 0.9241, 0.9246, 0.6367], ["Ti", 0.5701, 0.997, 0.5621], ["Ti", 0.8213, 0.7941, 0.5474], ["Hf", 0.3447, 0.959, 0.7482], ["O", 0.8699, 0.3791, 0.9865], ["O", 0.2924, 0.1749, 0.6236], ["O", 0.8264, 0.2628, 0.5667], ["N", 0.7325, 0.5854, 0.6592], ["O", 0.2332, 0.1259, 0.7229], ["O", 0.5056, 0.2812, 0.8751], ["Ti", 0.1532, 0.7143, 0.6768], ["Ti", 0.5982, 0.1584, 0.7472], ["O", 0.9979, 0.014, 0.883], ["Ti", 0.0879, 0.6822, 0.8972], ["O", 0.191, 0.8323, 0.8786], ["O", 0.75, 0.8143, 0.8722], ["O", 0.4425, 0.8017, 0.7653], ["N", 0.2671, 0.4802, 0.5776], ["Hf", 0.7157, 0.7246, 0.9313], ["N", 0.6283, 0.6262, 0.4751], ["N", 0.7304, 0.6574, 0.5716], ["O", 0.8134, 0.4636, 0.7274], ["O", 0.1101, 0.0224, 0.6533], ["O", 0.5087, 0.5092, 0.8247], ["O", 0.8763, 0.3653, 0.4683], ["O", 0.3707, 0.8779, 0.9772], ["O", 0.5441, 0.7564, 0.9493], ["Hf", 0.6072, 0.7238, 0.6231], ["O", 0.6925, 0.1003, 0.8523], ["O", 0.2625, 0.5783, 0.6723], ["O", 0.2591, 0.3031, 0.4996], ["N", 0.9729, 0.8298, 0.5761], ["O", 0.5026, 0.0318, 0.5077], ["O", 0.1895, 0.7575, 0.5072], ["O", 0.5184, 0.8941, 0.6109], ["Hf", 0.1262, 0.3997, 0.9023], ["O", 0.3263, 0.3574, 0.7113], ["Ti", 0.4568, 0.678, 0.8151], ["Hf", 0.8125, 0.9864, 0.8756], ["Hf", 0.0793, 0.8934, 0.8279], ["O", 0.3703, 0.8731, 0.468], ["O", 0.2245, 0.4882, 0.9472], ["Hf", 0.9065, 0.3623, 0.7719], ["Ti", 0.3367, 0.6123, 0.6031], ["O", 0.5404, 0.1845, 0.9714], ["O", 0.7153, 0.3207, 0.9081], ["O", 0.5588, 0.267, 0.6992], ["O", 0.2065, 0.0136, 0.7991], ["O", 0.8107, 0.3432, 0.8239], ["N", 0.7389, 0.5577, 0.8721], ["O", 0.9699, 0.7469, 0.8571], ["Hf", 0.6072, 0.9857, 0.6594], ["Hf", 0.6438, 0.3882, 0.8475], ["N", 0.0563, 0.711, 0.9525], ["Ti", 0.7816, 0.5157, 0.6049], ["Ti", 0.1468, 0.1141, 0.6007], ["N", 0.5455, 0.5181, 0.726], ["N", 0.6064, 0.1189, 0.607], ["O", 0.3366, 0.268, 0.8009]]}, "definitions": "The barrier for holes is the channel's valence edge less the insulator's, and that for electrons is the insulator's conduction edge less the channel's. By our own rule, the glass's valence edge passes over one filled level for every 20 anions, which in oxides usually puts it 0.2 to 0.7 eV under the highest, and with nitrogen can put it further. Its conduction edge passes over up to as many empty levels that are spread over fewer than ten atoms.", "notes_on_the_results": {"why_null": "Most of this design's stacks have no gap, so charge can cross their interfaces and pin the line-up. The mean barriers are left null, as are those of each stack with no gap."}, "run_times": ["r²SCAN and HSE06 on the channel's crystal in our DFT code (8 atoms): 26 s on 16 vCPUs (Intel Xeon).", "melt, quench and vibrations of the glass with PET-MAD, 6 runs (104 atoms): 1,940 to 2,462 s each on 4 vCPUs (AMD EPYC).", "r²SCAN relaxation of the glass in our DFT code, 6 runs (104 atoms): 212 to 543 s each on 16 vCPUs (AMD EPYC, Intel Xeon).", "levels of the glass in our DFT code, once with HSE06 and twice with dielectric-dependent PBE0, 6 runs (104 atoms): 396 to 839 s each on 16 vCPUs (AMD EPYC, Intel Xeon).", "melt and quench of the insulator on the channel with PET-MAD, 10 runs (217 atoms): 717 to 1,630 s each on 16 vCPUs (AMD EPYC, Intel Xeon).", "r²SCAN relaxation of the stack in our DFT code, 10 runs (217 atoms): 202 to 380 s each on 16 vCPUs (Intel Xeon)."]}